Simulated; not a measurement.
{"formula": "Ga2SbAs", "space_group": "P-4m2", "property": "doping limits", "method": {"name": "r²SCAN+rVV10 supercells of the charged native defects, at one k-point, corrected for their size, and set against HSE06's band edges", "program": "VASP 6.6.1, with our DFT code for the band edges and the permittivity, and pydefect 0.10.1 for the correction", "known_error": "Where two crystals' limits differed by 0.75 eV or more, the one with the lower value had reached the higher measured carrier density in 26 of 26 p-type pairs, mostly against three oxides, and 36 of 47 n-type ones, and in wide gaps the limits can be too hopeful by 0.7 eV or more."}, "notes": ["A limit is the Fermi level at which the first of these native defects costs nothing, and says nothing of whether a dopant dissolves or is shallow.", "The remaining notes are on the crystal's structure and ground state.", "The ground state's two gaps alone don't show whether spin–orbit coupling has inverted the bands.", "With spin–orbit coupling a gap in r²SCAN+rVV10 is usually too narrow, unless the bands are inverted, so it needn't be nearer the real one than the gap without."], "caution": "The crystal's structure or ground state is in some doubt; see the notes after the results.", "structure": {"cell": {"a": 4.157, "c": 5.88}, "sites": [["Ga", "2g", 0, 0.5, 0.2672], ["Sb", "1a", 0, 0, 0], ["As", "1c", 0.5, 0.5, 0.5]], "relaxed_in": "r²SCAN+rVV10", "starting_structure": "an ordered model of a disordered alloy, made by putting other elements into a structure from the Materials Project or the Crystallography Open Database and relaxing it with the learned potential PET-OMat"}, "values": {"host_band_gap_eV": 0.66, "p_type_limit_above_valence_band_eV": -0.94, "n_type_limit_below_conduction_band_eV": -0.5, "growth_for_these_limits": "the best for each doping"}, "ground_state": {"method": "r²SCAN+rVV10", "program": "our DFT code", "energy_above_hull_meV_per_atom": 35, "magnetic_order": "none"}, "notes_on_the_results": {"notes": ["The limits are from vacancies of Ga, Sb and As; interstitial Ga, Sb and As; the antisites As on Ga, Sb on Ga, Ga on As and Ga on Sb. Net charges are in brackets, with any spin. With its electrons paired, each is taken at its usual charges, or, if it has none, at growing charges of both signs, up to one that is too great for it, and beyond 4 only as far as its ions' full charges lead. Unpaired electrons are tried where one of those states has a level for them. A listed state needn't be the defect's stable one anywhere in the gap, and at a high charge may include carriers that the host traps beside it. The supercell has 48 atoms, and its images lie 11.0 Å apart. There, at one mean-value k-point, away from Γ, VASP relaxed 78 defect structures with PBEsol, and then, with r²SCAN+rVV10, each defect's best at each charge that it held. A relaxation stops, often at its first step in the second functional, once it is predicted to gain under 4 meV more in the first or 8 meV in the second, and that gain is counted. One that runs out of steps may have up to 50 meV left. The size correction (after Kumagai and Oba) uses a static permittivity of 15.9. Across a direct gap of only 0.32 eV that permittivity may be too large, and so the correction too small.", "Aligned by the mean electrostatic potential, HSE06's valence-band top lies 0.14 eV below r²SCAN+rVV10's, and its conduction-band bottom 0.24 eV above r²SCAN+rVV10's, whose gap is 0.28 eV with the supercell's settings. These values leave out spin–orbit coupling, which narrows the ground state's gap by 0.18 eV. The chemical potentials are bounded by the crystal's competing phases, calculated in our DFT code with r²SCAN+rVV10 at 0 K. Any lower form of its own formula is ignored. These energies put the crystal 35 meV per atom above its competing phases of other formulas, so it is taken as level with them, which narrows the chemical potentials' range or fixes them.", "p-type limit: −0.94 eV, counted from the valence-band top into the gap, and so inside the band. Only with the Fermi level there would Sb on Ga (2+) cost nothing. This is with chemical potentials, counted from the elements at 0 K, of 0.00 eV for Ga, −0.41 eV for Sb and −0.88 eV for As, in equilibrium with elemental Ga, solid GaAs from the Materials Project and solid GaSb from the Materials Project.", "In that growth, with the Fermi level at the valence-band top, the formation energies, in the order in which the donors would pin it, are 1.88 eV for Sb on Ga (2+), 2.98 eV for the As vacancy (3+), 2.98 eV for the Sb vacancy (3+), 3.08 eV for interstitial Ga (3+), 2.33 eV for interstitial Ga (2+, spin 1/2), 2.43 eV for As on Ga (2+), 3.67 eV for interstitial Sb (3+), 3.87 eV for interstitial As (3+), 1.35 eV for interstitial Ga (+), 2.72 eV for the Sb vacancy (2+, spin 1/2), 2.85 eV for the As vacancy (2+, spin 1/2), 3.69 eV for interstitial As (2+, spin 1/2), 2.04 eV for Sb on Ga (+, spin 1/2), 4.15 eV for interstitial Sb (2+, spin 1/2), 2.07 eV for the Sb vacancy (+), 2.38 eV for As on Ga (+, spin 1/2), 2.61 eV for the As vacancy (+), 3.37 eV for interstitial As (+) and 3.45 eV for interstitial Sb (+). Where a defect costs more at a greater charge, by these energies it never takes that charge with the Fermi level in the gap. Sb on Ga (2+) has 2 As at 2.66 Å and 2 Sb at 2.78 Å, where Ga had 2 As at 2.49 Å and 2 Sb at 2.61 Å.", "n-type limit: −0.50 eV, counted from the conduction-band bottom into the gap, and so inside the band. Only with the Fermi level there would the Ga vacancy (3−) and Ga on As (2−) cost nothing. This is with chemical potentials, counted from the elements at 0 K, of −0.34 eV for Ga, −0.07 eV for Sb and −0.54 eV for As, in equilibrium with solid GaAs from the Materials Project and solid GaSb from the Materials Project.", "In that growth, with the Fermi level at the conduction-band bottom, the formation energies, in the order in which the acceptors would pin it, are 1.49 eV for the Ga vacancy (3−), 1.00 eV for Ga on As (2−), 1.11 eV for Ga on Sb (2−), 1.28 eV for the Ga vacancy (2−, spin 1/2), 2.01 eV for the As vacancy (3−), 2.68 eV for the Sb vacancy (3−), 3.83 eV for the Sb vacancy (4−, spin 1/2), 2.08 eV for the As vacancy (2−, spin 1/2), 1.21 eV for Ga on Sb (−, spin 1/2), 2.48 eV for the Sb vacancy (2−, spin 1/2), 1.33 eV for Ga on As (−, spin 1/2), 4.85 eV for interstitial Sb (3−), 5.31 eV for interstitial As (3−), 1.81 eV for the Sb vacancy (−), 4.33 eV for interstitial As (2−, spin 1/2), 4.54 eV for interstitial Sb (2−, spin 1/2), 2.66 eV for interstitial As (−), 2.68 eV for the As vacancy (−) and 3.23 eV for interstitial Sb (−). Where a defect costs more at a greater charge, by these energies it never takes that charge with the Fermi level in the gap. Around the Ga vacancy (3−), its 2 nearest As (at first 2.49 Å away) move about 0.2 Å inwards, and its 2 nearest Sb (at first 2.61 Å away) move about 0.35 Å inwards.", "A hole or an electron in a wide orbital that is made of a band's own states is taken to move with that band's edge from r²SCAN to HSE06. The formation energies above include that change, which is 0.24 eV for interstitial Sb (2+, spin 1/2), 0.29 eV for interstitial Ga (3+), 0.14 eV for interstitial Ga (2+, spin 1/2), 0.24 eV for the Sb vacancy (2−, spin 1/2), 0.24 eV for the Sb vacancy (4−, spin 1/2), 0.47 eV for interstitial As (3−) and 0.24 eV for interstitial As (2−, spin 1/2). Far inside a band, a charge state that wasn't calculated can form first. So may one that the defect doesn't hold at the band's edge. Such a limit can therefore be too hopeful, by up to about 1 eV.", "The remaining notes are on the crystal's structure and ground state.", "In r²SCAN+rVV10, a gap as narrow as this crystal's is often half the real one, or less."]}, "run_times": {"this_property": ["Our DFT code, r²SCAN single point, 2 runs (4 atoms): 5 s (96 k-points) and 7 s (392 k-points) on 4 vCPUs (AMD EPYC).", "Our DFT code, r²SCAN single point with band energies, 4 runs (4 atoms): from 7 s (216 k-points, bands at 13 k-points) to 9 s (216 k-points, bands at 138 k-points) on 4 vCPUs (AMD EPYC), summing to 30 s.", "Our DFT code, HSE06 single point with band energies (4 atoms, 245 k-points, bands at 3 k-points): 44 s on 16 vCPUs (AMD EPYC).", "Our DFT code, r²SCAN DFPT Γ-point phonons, permittivity and Born charges with their ground state (4 atoms, 392 k-points, 4,400-point k-mesh for the density and further k-points of its own for the field's response): 47 s on 16 vCPUs (AMD EPYC).", "pydefect, finite-size charge corrections, 117 runs: 2 to 3 s each on 4 vCPUs, summing to 4.3 min.", "Its runs, timed or not, include those on the perfect crystal, and any on an element, but not those behind its hull of competing phases."]}}